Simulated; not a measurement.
{"formula": "V4AuInC2", "space_group": "P-6m2", "property": "Bader charges", "method": {"name": "r²SCAN, with Bader's analysis of the density", "program": "our DFT code", "known_error": "In our tests on over 100 crystals, our DFT code's and VASP's mean charges of an element differed by 0.01 e in the median, and by about 0.3 e at most, in perchlorates, where our DFT code's match a calculation with all the electrons."}, "notes": ["Sites are numbered by element in the order of the structure's list, and are given only where an element's atoms differ by 0.05 e or more.", "A Bader charge is not an oxidation state: in a salt it's usually smaller, and in an alloy it also counts how the atoms share the space.", "Our own script averages the atoms' charges, and gives any maximum of the density on a bond between two like atoms of a non-metal or metalloid to those atoms.", "Electrons between the atoms, as in an electride, count as an atom's unless the density has a maximum there.", "The values leave out spin–orbit coupling."], "values": {"mean_charges_e": {"V": 1.27, "Au": -0.88, "In": -0.52, "C": -1.84}, "charges_of_unlike_sites_e": {"V1": 1.18, "V2": 1.36}, "mean_basin_volumes_Å3": {"V": 9.5, "Au": 21.0, "In": 21.2, "C": 10.9}}, "structure": {"cell": {"a": 2.971, "c": 13.369}, "sites": [["V", "2g", 0, 0, 0.3245], ["V", "2h", "1/3", "2/3", 0.166], ["Au", "1a", 0, 0, 0], ["In", "1d", "1/3", "2/3", 0.5], ["C", "2i", "2/3", "1/3", 0.2448]], "relaxed_in": "r²SCAN", "starting_structure": "a calculated one from the Open Quantum Materials Database"}, "ground_state": {"method": "r²SCAN", "program": "our DFT code", "energy_above_hull_meV_per_atom": 57, "magnetic_order": "none"}, "run_times": {"this_property": ["Our DFT code, r²SCAN single point with Bader charges (8 atoms, 1,156 k-points): 40 s on 4 vCPUs (Intel Xeon)."]}}